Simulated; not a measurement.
{"formula": "Ba2Y2O5", "space_group": "C2/m", "property": "point defect", "of": {"defect": "Mg on Y's site"}, "method": {"name": "r²SCAN supercell at one k-point, searched from several starting structures in PBEsol, relaxed in VASP, given its energies by single points in our DFT code, corrected for its size, and set against HSE06's band edges", "program": "VASP 6.6.1 for the supercells' structures, with our DFT code for their energies, our DFT code for the band edges and the permittivity, and pydefect 0.10.1 for the correction", "known_error": "Twenty-four acceptors' levels were 0.26 eV from measured ones on average, and mostly too deep, and localised holes were up to 0.8 eV too deep; formation energies were 0.5 eV off for Schottky and Frenkel pairs, nearly all in halides, and a like calculation of neutral oxygen vacancies was 0.8 eV off. All those tests but the oxygen vacancies' had VASP's energies for the supercells, and not our DFT code's. The cells weren't relaxed again in our DFT code, which would usually change the energies only slightly. A capture's relaxation and emission peak are more sensitive to that."}, "notes": ["Charges from +1 to −1 were calculated, in a supercell of 72 atoms whose images lie 11.1 Å apart. There, at one mean-value k-point, away from Γ, VASP relaxed nine defect structures with PBEsol, and then, with r²SCAN, the best at each charge that the defect held. A relaxation stops, often at its first step in the second functional, once it is predicted to gain under 4 meV more in the first or 8 meV in the second, and that gain is counted. One that runs out of steps may have up to 50 meV left. The size correction (after Kumagai and Oba) uses a static permittivity of 13.9 to 19.9 by axis.", "The remaining notes are on the crystal's structure and ground state.", "The gap in r²SCAN is typically 20 to 30% too narrow, by our tests."], "caution": "Some of these results are doubtful; see the notes after them.", "values": {"host_band_gap_eV": 4.35, "stable_charges": [1, 0, -1], "transition_levels": [{"charges": "+1/0", "above_valence_band_eV": null, "below_conduction_band_eV": null}, {"charges": "0/-1", "above_valence_band_eV": 0.98, "below_conduction_band_eV": 3.37, "kind": "hole localised at the defect"}], "formation_energy_with_fermi_level_at_valence_band_top_eV": {"+1": null, "0": 1.86, "-1": 2.84}, "formation_energy_with_fermi_level_in_mid_gap_eV": 0.66, "growth_for_these_energies": {"favours_the_defect": "most", "chemical_potentials_from_elements_at_0_K_eV": {"Mg": -4.85, "Y": -8.14}, "in_equilibrium_with": ["the phases into which the crystal would decompose, in its place", "O₂ gas at 1000 K and 1 bar", "solid BaO from the Materials Project", "solid BaY₂O₄ from the Materials Project", "solid MgO from the Materials Project"]}, "unpaired_electrons": {"+1": null, "0": 1, "-1": 0}, "capture_of_a_carrier": {"charge_before": 0, "captures": "electron", "zero_phonon_line_eV": 3.37, "relaxation_energy_eV": 1.25, "mean_phonon_energy_meV": 46, "huang_rhys_factor": 27.0, "classical_barrier_to_nonradiative_capture_eV": 0.9, "emission_peak_if_radiative_eV": 2.12, "emission_width_at_300_K_eV": 0.67}}, "structure": {"cell": {"a": 12.346, "b": 4.299, "c": 7.082, "beta": 123.71}, "sites": [["Ba", "4i", 0.3702, 0, 0.0214], ["Y", "4i", 0.1125, 0, 0.4132], ["O", "2a", 0, 0, 0], ["O", "4i", 0.1133, 0, 0.7265], ["O", "4i", 0.3442, 0, 0.6188]], "relaxed_in": "r²SCAN", "starting_structure": "a calculated one from the Alexandria database"}, "ground_state": {"method": "r²SCAN", "program": "our DFT code", "energy_above_hull_meV_per_atom": 56, "magnetic_order": "none"}, "notes_on_the_results": {"notes": ["Aligned by the mean electrostatic potential, HSE06's valence-band top lies 0.74 eV below r²SCAN's, and its conduction-band bottom 0.34 eV above r²SCAN's, whose gap is 3.28 eV with the supercell's settings. Unless it is said below, a deep level stays put while those edges move, so its depth changes by that edge's shift.", "The formation energies and levels are from single points in our DFT code with r²SCAN, at the same k-point, on the structures that VASP relaxed: the perfect cell's and the defect's at charges of +1 and −1, and also as the trapped hole distorts it. The elements' energies are our DFT code's too, as the chemical potentials are. The structures, the spins, the orbitals that decide which states count and the relaxation that follows a capture are VASP's. So are r²SCAN's own gap and band edges above, and the energy by which the perfect crystal traps a carrier, which therefore compares only roughly with the energies here.", "At the level (0/−1) the hole is localised on a pair of O that were 2.97 Å apart. Its energy is taken from the orbital that it empties, in the distorted cell with that orbital filled, since r²SCAN would spread it out, and moves with the valence-band top from r²SCAN to HSE06.", "At a charge of −1, it has 4 O at 2.02 to 2.14 Å, where Y had 6 O at 2.21 to 2.45 Å (of which 2 O are now 2.87 to 2.98 Å away), and lies 0.4 Å off the site. At a charge of +1, it has 6 O at 2.12 to 2.30 Å, where Y had 6 O at 2.21 to 2.45 Å, and lies 0.4 Å off the site, and two O have formed a bond of 1.54 Å. At a charge of 0 the defect has the localised hole. It is shared by two O, which close from 2.97 to 2.49 Å and hold 48% and 36% of its orbital.", "These energies put the crystal 56 meV per atom above its competing phases of other formulas, so it is taken as level with them, which narrows the chemical potentials' range or fixes them.", "At a charge of 0 the defect can capture an electron from the conduction-band bottom, which frees 3.37 eV. The atoms then move, by 3.4 amu^½ Å in mass-weighted distance, and give 1.25 eV to phonons, so the emission peaks at 2.12 eV. Of that relaxation, 0.33 eV is the correction for the cell's size, mostly for the ions' polarisation beyond it. The motion and its forces are only those within the cell. By the forces that set off that motion, the phonons' mean energy is 46 meV, and so the Huang–Rhys factor is 27. That makes the band 0.57 eV wide at half its height in the cold, and 0.67 eV at 300 K. The two states' parabolas cross 0.90 eV up, which is the classical barrier to capture without light. Any error in HSE06's gap passes into these energies. Stiff modes rule the phonons' mean energy, so the Huang–Rhys factor is a lower bound. In our tests in GaN, this method's emission peaks were 0.15 to 0.9 eV too low.", "By this method a hole also traps itself in the perfect crystal, by 0.54 eV, so no more than the rest of its depth binds it to the defect.", "O₂ is taken as no richer than at 1000 K and 1 bar, and all else is at 0 K. With the Fermi level less than 1.51 eV below the conduction-band bottom its energy is below zero, so it would form until it had pushed the Fermi level back. No growth is in equilibrium with so unstable a crystal. Its own atoms' chemical potentials are on average 0.06 eV higher than those that are used, and one element's may be many times that, which would shift the formation energies, but not the levels.", "The charge 0 is stable by only 0.06 eV, which is within this method's error, so it may not be stable at all. This Mg has no valence electron left to give once the defect's charge is −1, so at +1 the further holes are on the host's atoms. Only the nearest neighbours are listed, so longer bonds may be left out. HSE06 often makes so wide a gap too narrow, by a few tenths of an eV or, in the widest, by over 2 eV, so levels may lie further from one edge or both than is given, and one just inside the true gap may be missed. The edges' error also passes into the formation energies of charged states, and of those with a shallow or localised carrier.", "With two or more holes, this defect may have a lower structure than the search found, since two O atoms can then bond, and not every pair was tried. So the values that this is likeliest to change aren't given, and the others are for the structures that were found.", "The remaining notes are on the crystal's structure and ground state.", "Another structure of this formula, one built by analogy in space group Pbam, lies 5 meV per atom below the crystal."]}, "run_times": {"this_property": ["Our DFT code, r²SCAN single point, 5 runs: from 7 s (9 atoms, 72 k-points) to 31 s (72 atoms, 1 k-point) on 4 vCPUs (Intel Xeon), summing to 2.0 min.", "Our DFT code, HSE06 single point with band energies (9 atoms, 36 k-points, bands at 3 k-points): 29 s on 16 vCPUs (AMD EPYC).", "Our DFT code, r²SCAN single point with band energies, 2 runs (9 atoms, 135 k-points): 6 s (bands at 4 k-points) and 21 s (bands at 18 k-points) on 4 vCPUs.", "Our DFT code, r²SCAN DFPT Γ-point phonons, permittivity and Born charges with their ground state (9 atoms, 72 k-points, further k-points of its own for the field's response): 19 s on 16 vCPUs (AMD EPYC).", "pydefect, finite-size charge corrections, 18 runs: 2 to 3 s each on 4 vCPUs, summing to 37 s.", "Its runs, timed or not, include those on the perfect crystal, and any on an element, but not those behind its hull of competing phases."]}}